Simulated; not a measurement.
{"formula": "C9H10N2S2", "space_group": "P-1", "property": "band gap", "method": {"name": "HSE06, without phonons or spin–orbit coupling, but for the values that name the coupling", "program": "dft", "known_error": ""}, "structure": {"cell": {"a": 5.827, "b": 9.235, "c": 9.858, "alpha": 71.23, "beta": 78.11, "gamma": 78.63}, "sites": [["C", "2i", 0.0091, 0.1656, 0.1173], ["C", "2i", 0.033, 0.6937, 0.9863], ["C", "2i", 0.1031, 0.0953, 0.7463], ["C", "2i", 0.1433, 0.9448, 0.8504], ["C", "2i", 0.2282, 0.6599, 0.0585], ["C", "2i", 0.2248, 0.6814, 0.5251], ["C", "2i", 0.3388, 0.9102, 0.9229], ["C", "2i", 0.3812, 0.7686, 0.0264], ["C", "2i", 0.4297, 0.2758, 0.3467], ["H", "2i", 0.0192, 0.3543, 0.58], ["H", "2i", 0.0881, 0.3901, -0.0129], ["H", "2i", 0.1609, 0.1386, 0.173], ["H", "2i", 0.2206, 0.1783, 0.7361], ["H", "2i", 0.2587, 0.5501, 0.1405], ["H", "2i", 0.3149, 0.1935, 0.3516], ["H", "2i", 0.3236, 0.3783, 0.3707], ["H", "2i", 0.4576, 0.9956, 0.8962], ["H", "2i", 0.4621, 0.6929, 0.7596], ["H", "2i", 0.5318, 0.7427, 0.0833], ["N", "2i", 0.0618, 0.8698, 0.3325], ["N", "2i", 0.0802, 0.7246, 0.4246], ["S", "2i", 0.2337, 0.507, 0.6467], ["S", "2i", 0.3884, 0.8248, 0.5155]], "relaxed_in": "r²SCAN+rVV10", "starting_structure": "a measured one from the Crystallography Open Database"}, "values": {"band_gap_eV": 3.07, "gap_type": "direct", "valence_top_at": "Γ", "conduction_bottom_at": "Γ", "least_direct_gap_eV": 3.07, "band_gap_with_spin_orbit_eV": 3.07}, "ground_state": {"method": "r²SCAN+rVV10", "program": "dft", "energy_above_hull_meV_per_atom": 227, "band_gap_eV": 2.4, "magnetic_order": "none"}, "notes_on_the_results": {"notes": ["Spin–orbit coupling doesn't change the gap in r²SCAN on this structure, and so is taken not to change HSE06's.", "The remaining notes are on the crystal's structure and ground state.", "Its volume ends 7% smaller than in the measured structure from which it began. The calculation leaves out thermal and zero-point expansion."]}, "run_times": {"this_property": ["HSE06 single point with band energies (46 atoms, 24 k-points, bands at 7 k-points): 33 s on 32 vCPUs (Intel Xeon).", "r²SCAN single point, 2 runs (46 atoms): 6 s (24 k-points) and 10 s (80 k-points) on 16 vCPUs (AMD EPYC).", "r²SCAN single point with band energies, 3 runs (46 atoms, 24 k-points): from 7 s (bands at 22 k-points) to 28 s (bands at 109 k-points) on 16 vCPUs, summing to 42 s.", "r²SCAN+SOC single point with band energies (46 atoms, 24 k-points, with a search for the band edges over many further k-points): 13 s on 16 vCPUs (AMD EPYC).", "Together these used 37 vCPU-minutes.", "Of these, the runs added for a study of the band edges with spin–orbit coupling (methods run: r²SCAN, r²SCAN+SOC) used 19 vCPU-minutes.", "A calculation may also rest on runs that weren't added for it."]}}